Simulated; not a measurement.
{"formula": "Rb3AgS2", "space_group": "Ibam", "property": "electric field gradients and quadrupole couplings", "method": {"name": "r²SCAN+rVV10", "program": "dft", "known_error": "In our tests on 74 crystals, 83 quadrupole couplings of various elements lay typically 10% from the measured ones, and within 25% four times in five, though small ones can be far off."}, "notes": ["The gradients are for atoms at rest. Vzz is the tensor's principal value of largest size. A coupling is the size of eQVzz/h, for the isotope's tabulated quadrupole moment Q (Stone, IAEA, INDC(NDS)-0833, 2021). A site's number counts its element's sites in the structure's order.", "The remaining notes are on the crystal's structure and ground state.", "r²SCAN+rVV10 puts Cu's and Ag's filled d levels too high, so such a compound's gap is typically 0.6 to 1.1 eV too narrow, and can close."], "caution": "The crystal's structure or ground state is in some doubt; see the notes after the results.", "structure": {"cell": {"a": 7.238, "b": 13.676, "c": 8.469}, "sites": [["Rb", "4a", 0, 0, 0.25], ["Rb", "8g", 0, 0.2645, 0.25], ["Ag", "4d", 0.5, 0, 0], ["S", "8j", 0.2424, 0.3813, 0]], "relaxed_in": "r²SCAN+rVV10", "starting_structure": "a calculated one, made by putting other elements into a structure from the Materials Project or the Crystallography Open Database and relaxing it with the learned potential PET-OMat"}, "values": {"sites": {"Rb1": {"Vzz_1e21_V_per_m2": 6.67, "asymmetry": 0.24, "Vzz_axis": "along b (towards a neighbouring Rb)", "isotope": "87Rb", "quadrupole_coupling_size_MHz": 21.5, "highest_NQR_line_MHz": 10.9}, "Rb2": {"Vzz_1e21_V_per_m2": -5.14, "asymmetry": 0.72, "Vzz_axis": "at 35° to its shortest bond (to S)", "isotope": "87Rb", "quadrupole_coupling_size_MHz": 16.6, "highest_NQR_line_MHz": 8.98}, "Ag": {"Vzz_1e21_V_per_m2": -21.8, "asymmetry": 0.12}, "S": {"Vzz_1e21_V_per_m2": 8.8, "asymmetry": 0.06, "isotope": "33S", "quadrupole_coupling_size_MHz": 14.8, "highest_NQR_line_MHz": 7.39}}}, "ground_state": {"method": "r²SCAN+rVV10", "program": "dft", "energy_above_hull_meV_per_atom": 58, "magnetic_order": "none"}, "notes_on_the_results": {"notes": ["The remaining notes are on the crystal's structure and ground state.", "The crystal lies 58 meV per atom above another structure of this formula, one built by analogy with a form of Rb₃AgSe₂, in space group R-3c."]}, "run_times": {"this_property": ["r²SCAN+rVV10 single point with electric field gradients (12 atoms, 5×5×5 k-mesh): 21 s on 4 vCPUs (Intel Xeon)."]}}